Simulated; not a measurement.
{"formula": "PtO2", "space_group": "P4_2/mnm", "property": "Seebeck coefficient against doping and temperature", "of": {"carriers": "electrons"}, "method": {"name": "Boltzmann equation at a constant relaxation time, on HSE06's bands with spin–orbit coupling, as our own script fitted them to its levels and r²SCAN's", "program": "The DFT code and BoltzTraP2 26.3.1", "known_error": "In our tests on five undoped semimetals at 300 K, it had the wrong sign in two, and missed the measured coefficients by 8 to 79 μV/K, while it gave another, Fe₂VAl, a false gap of about 1 eV. In later tests with the DFT code on ScAs and WSi₂, whose bands overlap by over 1 eV, it had the right signs, and missed their small coefficients by up to 7 μV/K. Our only test on a doped crystal whose bands overlap by over 0.1 eV in r²SCAN was Cu₃SbSe₄, which is really a semiconductor, and there it missed measured coefficients by up to 370 μV/K."}, "notes": ["BoltzTraP2 interpolated the bands from 132 k-points that symmetry leaves distinct, and misses further points near the edges by about 3 meV.", "Each mass is that of one parabolic band with as many electrons and the same conductivity or Seebeck coefficient. Those are of the electrons alone, and count the undoped crystal's own among them.", "The values without an axis are for grains of all orientations side by side.", "While one sign of carrier conducts, the coefficient depends on how the relaxation time changes with energy, and not on its length. The second set of values has scattering in proportion to the density of states, which in doped crystals missed measurements by more, nearly always falling short, and sometimes had the wrong sign.", "Doping only moves the Fermi level in the static crystal's bands, which is crude at 10²¹ per cm³. Phonon drag and polarons are left out, and whether the crystal can be so doped or so heated isn't calculated.", "The remaining notes are on the crystal's structure and ground state.", "A real form can lie above another if it is made at high pressure or temperature. DFT can also misrank two forms, as r²SCAN puts rutile above anatase, and hcp Co above bcc."], "caution": "Some of these results are doubtful; see the notes after them.", "values": {"net_doping_per_cm3": [1e+18, 1e+19, 1e+20, 1e+21], "seebeck_coefficient_microvolt_per_K": {"300 K": [-366, -178, -50, -76], "600 K": [-460, -268, -126, -120], "900 K": [-427, -365, -217, -152]}, "seebeck_coefficient_with_scattering_by_density_of_states_microvolt_per_K": {"300 K": [-320, -141, -26, 33], "600 K": [-406, -214, -52, 45], "900 K": [-419, -268, -92, 18]}, "seebeck_coefficient_by_axis_microvolt_per_K": {"a": {"300 K": [-365, -178, -49, -71], "600 K": [-459, -266, -122, -114], "900 K": [-428, -359, -209, -146]}, "c": {"300 K": [-366, -179, -50, -87], "600 K": [-464, -272, -139, -134], "900 K": [-422, -385, -242, -167]}}, "conductivity_over_relaxation_time_1e18_per_ohm_m_s": {"300 K": [0.079, 0.79, 7.6, 44], "600 K": [0.077, 0.77, 7.0, 44], "900 K": [0.1, 0.68, 6.0, 43]}, "conductivity_over_relaxation_time_by_axis_1e18_per_ohm_m_s": {"a": {"300 K": [0.092, 0.93, 8.8, 47], "600 K": [0.09, 0.89, 8.0, 47], "900 K": [0.12, 0.77, 6.8, 45]}, "c": {"300 K": [0.052, 0.52, 5.1, 38], "600 K": [0.051, 0.51, 4.8, 38], "900 K": [0.075, 0.48, 4.5, 38]}}, "undoped_seebeck_coefficient_microvolt_per_K": {"600 K": -388, "900 K": -290}, "undoped_seebeck_coefficient_with_scattering_by_density_of_states_microvolt_per_K": {"600 K": -636, "900 K": -438}, "undoped_seebeck_coefficient_by_axis_microvolt_per_K": {"a": {"600 K": -402, "900 K": -302}, "c": {"600 K": -341, "900 K": -252}}, "undoped_conductivity_over_relaxation_time_1e18_per_ohm_m_s": {"600 K": 0.0033, "900 K": 0.068}, "undoped_conductivity_over_relaxation_time_by_axis_1e18_per_ohm_m_s": {"a": {"600 K": 0.0038, "900 K": 0.077}, "c": {"600 K": 0.0023, "900 K": 0.05}}, "undoped_carriers_of_each_sign_per_cm3": {"600 K": 3.3e+16, "900 K": 7.8e+17}, "fermi_level_above_the_conduction_band_bottom_eV": {"300 K": [-0.04, 0.03, 0.21, 0.44], "600 K": [-0.14, -0.02, 0.18, 0.42], "900 K": [-0.25, -0.1, 0.12, 0.38]}, "conductivity_mass_in_electron_masses": {"300 K": [0.36, 0.36, 0.37, 0.64], "600 K": [0.37, 0.37, 0.4, 0.64], "900 K": [0.42, 0.42, 0.47, 0.66]}, "seebeck_mass_in_electron_masses": {"300 K": [0.37, 0.37, 0.36, 2.6], "600 K": [0.39, 0.39, 0.51, 2.2], "900 K": [0.56, 0.58, 0.8, 2.1]}, "highest_power_factor_over_relaxation_time_1e10_W_per_m_K2_s": {"300 K": 25, "600 K": 63, "900 K": 99}, "doping_at_that_power_factor_per_cm3": {"300 K": 1e+21, "600 K": 1e+21, "900 K": 1e+21}, "seebeck_coefficient_at_that_power_factor_microvolt_per_K": {"300 K": -76, "600 K": -120, "900 K": -152}, "with_a_coefficient_of_at_least_100_microvolt_per_K": {"highest_power_factor_over_relaxation_time_1e10_W_per_m_K2_s": {"300 K": 2.6}, "doping_at_that_power_factor_per_cm3": {"300 K": 2e+19}, "seebeck_coefficient_at_that_power_factor_microvolt_per_K": {"300 K": -137}}, "gap_of_these_bands_eV": 0.74}, "structure": {"cell": {"a": 4.537, "c": 3.175}, "sites": [["Pt", "2a", 0, 0, 0], ["O", "4f", 0.3091, 0.3091, 0]], "relaxed_in": "r²SCAN", "starting_structure": "a calculated one from the Materials Project"}, "ground_state": {"method": "r²SCAN", "program": "dft", "energy_above_hull_meV_per_atom": 38, "magnetic_order": "none"}, "notes_on_the_results": {"notes": ["The bands are r²SCAN's, corrected by a fit to HSE06's own levels at 63 k-points. Near the edges the fit misses a point that is left out of it by about 7 meV, on average.", "The bands have a gap of 0.74 eV, against an overlap of 0.15 eV in r²SCAN with spin–orbit coupling.", "Within 0.3 eV of their bottom, the conduction bands have minima at Γ (one valley).", "If the real crystal has a gap, even HSE06 may leave it too narrow or closed, since the structure was relaxed without one, which can move the bonds that set it.", "The undoped crystal's own electrons and holes change the coefficient by 10 μV/K or more up to 10¹⁸ per cm³ at 900 K, and the second set's often at heavier doping and lower temperature too. Those values hang on the gap, and on giving electrons and holes the same relaxation time.", "The undoped values hang on the gap, and the coefficient above all on the assumption that electrons and holes have the same relaxation time. At 600 K they hold only for a perfect crystal, since a real one's defects can outnumber so few carriers. At 300 K the gap is too wide for the sums to give them.", "The highest power factor is sought among the dopings of 10¹⁷ to 10²¹ per cm³ that give the coefficient the carriers' own sign, and leave the Fermi level within 0.5 eV of the gap. At 300, 600 and 900 K it is still rising at one of those limits. At 300 K its coefficient is under 100 μV/K in size, so the carriers' own conduction of heat would leave a poor thermoelectric.", "The remaining notes are on the crystal's structure and ground state.", "The crystal lies 38 meV per atom above another structure of this formula, a measured one (COD 1530633) in space group Pnnm.", "Spin–orbit coupling takes the ground state's density of states at the Fermi level from 0.27 to 0.20 per eV per atom."]}, "run_times": {"this_property": ["r²SCAN+SOC single point with band energies, 9 runs (6 atoms, 784 k-points): from 8 s (bands at 69 k-points) to 13 s (bands at 181 k-points) on 16 vCPUs (AMD EPYC), summing to 88 s.", "Gaussian-process model of a hybrid's correction to the bands, 3 runs: 1 to 2 s each on 4 vCPUs (Intel Xeon), summing to 5 s.", "HSE06+SOC single point with band energies, 2 runs (6 atoms, 108 k-points, light settings): 24 s (bands at 19 k-points) and 26 s (bands at 24 k-points) on 16 vCPUs (AMD EPYC).", "BoltzTraP2, band interpolation and Boltzmann transport (6 atoms, 4 bands, 132 irreducible k-points): 5 s on 4 vCPUs (Intel Xeon).", "BoltzTraP2, band interpolation and search for valleys (6 atoms, 4 bands, 132 irreducible k-points): 2 s on 4 vCPUs (Intel Xeon).", "Together these used 38 vCPU-minutes."]}}